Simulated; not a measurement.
{"formula": "AgAuSn2Se4", "space_group": "Fmm2", "property": "band gap", "method": {"name": "HSE06, without phonons or spin–orbit coupling, but for the values that name the coupling", "program": "dft", "known_error": "In our tests HSE06 closed several narrow gaps, of up to 0.3 eV, and an optical one of 0.75 eV. A zero can also be false where the real crystal has a lower symmetry."}, "notes": ["The calculation keeps the crystal's symmetry, so it could miss a gap that needs orbitals or charges to order, or atoms to pair."], "values": {"band_gap_eV": 0.0, "band_gap_with_spin_orbit_eV": 0.0}, "structure": {"cell": {"a": 8.162, "b": 9.914, "c": 10.677}, "sites": [["Ag", "4a", 0, 0, 0], ["Au", "4a", 0, 0, 0.4528], ["Sn", "8b", 0.25, 0.25, 0.2281], ["Se", "8c", 0, 0.2463, 0.3927], ["Se", "8d", 0.2369, 0, 0.6414]], "relaxed_in": "r²SCAN+rVV10", "starting_structure": "a calculated one from the Alexandria database"}, "ground_state": {"method": "r²SCAN+rVV10", "program": "dft", "energy_above_hull_meV_per_atom": 172, "band_gap_eV": 0.0, "band_gap_with_spin_orbit_eV": 0.0, "magnetic_order": "none"}, "notes_on_the_results": {"notes": ["When HSE06 is made self-consistent with spin–orbit coupling, any gap is still under 0.05 eV."]}, "run_times": {"this_property": ["HSE06 single point with band energies (8 atoms, 105 k-points, bands at 5 k-points): 37 s on 16 vCPUs (AMD EPYC).", "HSE06 single point (8 atoms, 105 k-points): 25 s on 16 vCPUs (AMD EPYC).", "HSE06+SOC single point with band energies (8 atoms, 105 k-points, bands at 2 k-points): 4.2 min on 32 vCPUs (AMD EPYC).", "Together these used 2.5 vCPU-hours."]}}